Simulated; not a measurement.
{"formula": "SrCu2O4", "space_group": "I4_1/a", "property": "point defect", "of": {"defect": "interstitial H"}, "method": {"name": "DD-RSH-CAM supercell at one k-point, with the atoms held where r²SCAN left them after a search in PBEsol, and corrected for its size", "program": "VASP 6.6.1, with our DFT code for the band gap and the permittivities, and pydefect 0.10.1 for the correction"}, "notes": ["Charges from +1 to −1 were calculated, in a supercell of 70 atoms whose images lie 9.5 Å apart. There, at one mean-value k-point, away from Γ, VASP relaxed eleven defect structures with PBEsol, and then, with r²SCAN, the best at each charge that the defect held. A relaxation stops, often at its first step in the second functional, once it is predicted to gain under 4 meV more in the first or 8 meV in the second, and that gain is counted. One that runs out of steps may have up to 50 meV left. The size correction (after Kumagai and Oba) uses a static permittivity of 9.6 to 14.7 by axis.", "The remaining notes are on the crystal's structure and ground state.", "In our tests on oxides and fluorides of Cu or Ag that is beyond divalent, the gap in r²SCAN was typically 45 to 65% narrower than HSE06's, which may itself be too wide."], "caution": "Some of these results are doubtful; see the notes after them.", "values": {"host_band_gap_eV": 3.09, "stable_charges": null, "transition_levels": null}, "structure": {"origin_choice": 2, "cell": {"a": 5.954, "c": 9.464}, "sites": [["Sr", "4a", 0, 0.25, 0.125], ["Cu", "8d", 0, 0, 0.5], ["O", "16f", 0.1426, 0.0103, 0.3283]], "relaxed_in": "r²SCAN", "starting_structure": "a calculated one, made by putting other elements into a structure from the Materials Project or the Crystallography Open Database and relaxing it with the learned potential PET-OMat"}, "ground_state": {"method": "r²SCAN", "program": "our DFT code", "energy_above_hull_meV_per_atom": 0, "magnetic_order": "none"}, "notes_on_the_results": {"notes": ["VASP then ran DD-RSH-CAM on four of the defect's structures and on the perfect cell, with the atoms held. Those are the states that were stable in r²SCAN or might become so, and the hybrid hasn't tested any other charge. The valence-band top is the perfect cell's highest level, moved by r²SCAN's step from its k-point to the true top, and the gap of 3.1 eV is DD-RSH-CAM's by our DFT code. DD-RSH-CAM's share of exact exchange falls from 100% at short range to 13% at long range, which is the inverse of the crystal's electronic permittivity, and is half way between at 0.4 Å. In our tests DD-RSH-CAM gives Cu₂O its measured gap, but makes those of CuCl, CuBr and CuI 0.5 to 0.8 eV too wide.", "The defect seems to be neutral at every Fermi level, with no level found in the gap. No positive state was found to be stable in the gap. No negative state was found to be stable in the gap.", "Counting from the valence-band top, the study from r²SCAN's energies, in HSE06's gap of 2.3 eV, has (+1/0) at 1.68 eV. That puts (+1/0) 0.63 eV below HSE06's conduction-band bottom.", "At a charge of 0, with one unpaired electron, it has 1 O at 0.98 Å.", "At a charge of 0, DD-RSH-CAM leaves a force of 1.1 eV/Å, net of any in the perfect cell, on an atom, so that state might gain up to some tenths of an eV by relaxing.", "At a charge of 0 the host's own atoms have taken moments in the hybrid, which the runs without spin lack. That can make it far too stable, so these levels and energies can't be trusted.", "In our runs such a defect very seldom keeps an odd electron at every Fermi level, so another stable charge and its level may well have been missed. Only its likeliest places were calculated, so a lower one may have been missed. Only the nearest neighbours are listed, so longer bonds may be left out."], "on_the_method": {"known_error": "This sort of defect wasn't checked systematically, but donors' levels deeper than 0.1 eV were 0.4 eV from measured ones on average, and anion vacancies' 0.2 eV."}}, "run_times": {"this_property": ["Our DFT code, r²SCAN DFPT permittivity and Born charges with their ground state (14 atoms, 128 k-points, further k-points of its own for the field's response): 12 s on 16 vCPUs (AMD EPYC).", "Our DFT code, RPA@r²SCAN dielectric matrix at one q-point with its ground state (14 atoms, 4 k-points, 700 empty bands, 150 eV screening cutoff): 9 s on 16 vCPUs (AMD EPYC).", "Our DFT code, DD-RSH-CAM single point (14 atoms, 5×5×5 k-mesh): 88 s on 16 vCPUs (Intel Xeon).", "Our DFT code, DD-RSH-CAM's screened stand-in single point with band energies (14 atoms, 5×5×5 k-mesh, bands at 1 k-point): 1.7 min on 16 vCPUs (Intel Xeon).", "Our DFT code, r²SCAN single point (14 atoms, 4×4×4 k-mesh): 5 s on 4 vCPUs (Intel Xeon 6975P-C).", "Our DFT code, HSE06 single point with band energies (14 atoms, 5×5×5 k-mesh, bands at 1 k-point): 53 s on 16 vCPUs (Intel Xeon).", "Our DFT code, r²SCAN single point with band energies (14 atoms, 5×5×5 k-mesh, bands at 4 k-points): 5 s on 4 vCPUs (AMD EPYC).", "Our DFT code, r²SCAN DFPT Γ-point phonons, permittivity and Born charges with their ground state (14 atoms, 128 k-points, further k-points of its own for the field's response): 48 s on 16 vCPUs (Intel Xeon).", "pydefect, finite-size charge corrections, 19 runs: 1 to 3 s each on 4 vCPUs (AMD EPYC), summing to 37 s.", "Its runs, timed or not, include those on the perfect crystal, and the semilocal search for the defect's structures."]}}